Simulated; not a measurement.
{"material": "amorphous Ge₅S₈₁Te₁₄", "family": "infrared chalcogenide glasses", "design": {"base": "S", "second": "Te", "second_percent": 14, "third": "Ge", "third_percent": 5, "fourth": null, "fourth_percent": 0}, "nominal_atomic_percent": {"Ge": 5.0, "S": 81.0, "Te": 14.0}, "method": "One cell of this glass, which learned potentials quenched from the melt and DFT then relaxed. One cell's values scatter about the glass's. The melts were cooled under a load, which was chosen to bring six trial glasses near their measured densities. So fast a quench leaves more disorder than a real glass has, and the composition may really crystallise or unmix. VASP then calculated the cells in r²SCAN+rVV10 at one k-point, without spin. A learned potential proposes how the ions follow a strain or a field, and directions in which it slides are pinned. That can leave one cell's modulus a fifth too high. The moduli are Voigt's averages, an upper bound. Neighbours are counted within 0.4 Å of the sum of their covalent radii but not across four-membered rings, and their means are over the atoms. The mean bond length averages each kind of bond's median. The formation energy is from the elements' crystals and molecules, with no correction. The electrons' responses are plain r²SCAN's. The spectrum is of independent electrons on a finer mesh, with the empty bands raised by HSE06's shift. Tauc's line is fitted where α is 100,000 to 400,000 per cm. The index is at 1550 nm, from that spectrum alone. The index leaves out the defects' absorption, below the Tauc gap or under 0.25 eV in r²SCAN. A nearly gapless cell's index can be a fifth from the others'.", "check_against_measurements": {"summary": "Against measurements on chalcogenide films and glasses, this method's mean error, and its root-mean-square error in a change, were: density 3% low and 4% (32 cases, and 1 with no value); Young's modulus 14% low and 20% (32 cases); index 7% high and 11% (18 cases); dielectric constant κ 4% high and 24% (8 cases, and 2 with no value); Tauc gap 22% low and 29% (27 cases). Over amorphous materials of all sorts, they were 1% high and 2% for 50 bond lengths, and 1% high and 13% for 53 coordination numbers. Between like materials the Tauc gap did no better than predicting no change. There were too few cases to judge dielectric constant κ. No formation energy or thermal conductivity was compared.", "properties": {"density": {"bar": "met", "least_change_taken_as_resolved": "10%"}, "Young's modulus": {"bar": "missed, with an error in a change of 20%, against a bar of 13% and 44% for predicting no change", "least_change_taken_as_resolved": "22%"}, "refractive index": {"bar": "missed, with an error in a change of 11%, against a bar of 3.5% and 22% for predicting no change", "least_change_taken_as_resolved": "13%"}, "mean bond length": {"bar": "missed, with an error in a change of 2.7% among films, against a bar of 2% and 22% for predicting no change", "least_change_taken_as_resolved": "4%"}, "mean coordination number": {"bar": "missed, with an error in a change of 13% (15% among films), against a bar of 10% and 69% for predicting no change", "least_change_taken_as_resolved": "17%"}}, "failed": {"Tauc gap, between like materials": "an error in a change of 29%, against a bar of 9% and 24% for predicting no change"}}, "atoms_in_the_cell": {"Ge": 5, "S": 81, "Te": 14}, "density_g_per_cm3": 2.801, "youngs_modulus_gpa": 9.689, "mean_coordination": 2.16, "mean_bond_length_angstrom": 2.231, "formation_energy_ev_per_atom": 0.059, "bulk_modulus_gpa": 10.473, "shear_modulus_gpa": 3.6, "failures": [], "structure_from_the_learned_potential": {"cubic_cell_side_angstrom": 14.029, "positions_angstrom": {"Ge": [[7.023, 8.518, 0.766], [12.901, 3.026, 8.025], [5.203, 7.036, 12.553], [2.842, 4.656, 3.715], [12.788, 13.34, 1.832]], "S": [[6.91, 2.772, 0.974], [9.388, 5.379, 5.219], [6.16, 5.93, 5.159], [2.951, 11.538, 7.556], [12.231, 3.439, 3.694], [4.641, 1.807, 7.576], [7.982, 4.979, 8.612], [5.676, 7.788, 5.853], [9.006, 5.086, 11.657], [0.692, 6.144, 5.713], [1.11, 7.269, 4.064], [3.778, 2.337, 12.594], [13.691, 9.502, 6.981], [10.222, 1.282, 8.302], [4.905, 13.5, 12.354], [4.19, 7.175, 0.509], [12.959, 13.983, 7.255], [5.774, 14.007, 2.223], [10.657, 12.838, 2.35], [4.566, 3.367, 4.29], [10.961, 13.474, 7.641], [8.073, 11.523, 10.714], [12.882, 1.701, 6.206], [3.836, 8.167, 11.168], [10.657, 7.026, 13.358], [11.98, 4.982, 7.528], [1.19, 6.372, 11.2], [6.026, 10.148, 3.407], [7.881, 10.294, 4.34], [11.268, 10.007, 3.676], [7.967, 11.852, 5.665], [12.54, 9.932, 11.657], [0.188, 3.298, 10.936], [8.243, 3.77, 10.173], [6.212, 10.532, 1.405], [4.549, 11.56, 11.885], [0.902, 3.25, 9.016], [13.238, 10.332, 3.318], [13.589, 12.029, 0.157], [5.46, 2.279, 9.389], [5.901, 6.758, 1.59], [11.217, 5.188, 9.449], [10.093, 7.008, 1.302], [10.18, 8.129, 8.206], [7.891, 6.081, 4.02], [2.952, 11.794, 3.973], [7.739, 13.22, 9.599], [2.589, 11.65, 1.992], [1.546, 12.614, 11.183], [10.695, 13.326, 4.414], [3.608, 1.541, 4.1], [3.652, 4.206, 11.881], [3.701, 9.725, 8.215], [6.88, 8.064, 7.484], [11.619, 1.953, 9.586], [8.728, 13.59, 4.774], [1.06, 4.208, 5.049], [12.536, 1.176, 0.625], [1.18, 5.508, 0.924], [2.532, 11.303, 12.379], [7.097, 8.191, 12.589], [9.314, 3.332, 5.079], [2.065, 8.035, 12.158], [0.171, 0.107, 3.403], [9.053, 8.745, 1.646], [2.056, 9.735, 1.524], [11.065, 8.467, 4.975], [13.244, 4.954, 1.0], [2.412, 4.011, 1.601], [13.4, 6.484, 12.099], [10.15, 12.333, 13.14], [3.131, 6.88, 3.883], [5.706, 0.151, 6.916], [10.266, 2.914, 3.303], [0.272, 1.288, 11.517], [3.946, 0.92, 2.181], [2.643, 8.193, 7.453], [5.636, 4.906, 11.94], [12.453, 5.295, 2.879], [8.165, 12.074, 12.696], [7.089, 1.532, 2.569]], "Te": [[13.628, 9.756, 0.871], [11.795, 7.406, 10.287], [0.774, 1.55, 13.837], [3.854, 0.773, 10.5], [10.632, 9.825, 13.216], [11.875, 11.597, 9.972], [6.016, 6.477, 9.085], [8.215, 1.674, 13.254], [10.213, 3.502, 13.031], [11.267, 9.846, 7.104], [0.882, 12.598, 5.107], [0.655, 11.542, 9.1], [5.473, 12.592, 8.712], [0.474, 7.848, 8.743]]}}, "structure_relaxed_by_dft": {"cubic_cell_side_angstrom": 14.118, "positions_angstrom": {"Ge": [[7.093, 8.501, 0.799], [12.999, 3.089, 8.091], [5.259, 7.05, 12.605], [2.73, 4.722, 3.78], [12.766, 13.319, 1.796]], "S": [[6.906, 2.816, 0.985], [9.495, 5.299, 5.067], [6.26, 5.783, 5.102], [3.101, 11.654, 7.731], [12.433, 3.452, 3.558], [4.66, 1.671, 7.706], [7.864, 4.747, 8.637], [5.787, 7.598, 5.887], [9.155, 5.131, 11.59], [0.62, 6.537, 5.565], [1.166, 7.487, 3.874], [3.931, 2.285, 12.81], [13.797, 9.73, 7.224], [10.215, 1.639, 8.208], [5.1, 13.5, 12.568], [4.246, 7.112, 0.476], [12.879, 14.103, 7.389], [5.774, 0.102, 2.539], [10.618, 12.914, 2.331], [4.359, 3.377, 4.554], [10.827, 13.874, 7.552], [8.175, 11.642, 10.929], [13.217, 1.683, 6.306], [3.904, 8.244, 11.244], [10.822, 7.266, 13.339], [12.138, 5.005, 7.303], [1.357, 6.326, 11.075], [5.96, 10.042, 3.438], [7.811, 10.188, 4.349], [11.222, 10.133, 3.88], [7.953, 11.789, 5.616], [12.611, 10.058, 11.605], [14.044, 3.191, 11.152], [8.296, 3.707, 10.274], [6.152, 10.474, 1.435], [4.705, 11.581, 12.065], [0.784, 3.409, 9.313], [13.147, 10.396, 3.337], [13.66, 12.012, 0.161], [5.439, 2.303, 9.451], [5.966, 6.704, 1.55], [11.157, 5.457, 9.054], [10.375, 7.236, 1.223], [10.18, 8.926, 8.694], [7.935, 5.962, 3.907], [2.656, 11.529, 4.099], [7.888, 13.305, 9.738], [2.454, 11.488, 2.08], [1.737, 12.716, 11.437], [10.61, 13.455, 4.394], [3.394, 1.559, 4.33], [3.704, 4.125, 12.048], [3.959, 9.801, 8.086], [7.038, 7.892, 7.484], [11.591, 2.16, 9.615], [8.611, 13.522, 4.667], [0.881, 4.519, 5.074], [12.616, 1.144, 0.676], [1.252, 5.45, 0.871], [2.695, 11.343, 12.577], [7.156, 8.213, 12.69], [9.532, 3.263, 4.907], [2.142, 7.945, 12.199], [0.041, 14.066, 3.437], [9.148, 8.852, 1.629], [1.874, 9.654, 1.425], [11.021, 8.748, 5.327], [13.38, 4.966, 0.839], [2.335, 3.91, 1.704], [13.616, 6.325, 11.844], [10.347, 12.549, 13.192], [3.169, 6.933, 3.771], [5.836, 0.056, 7.099], [10.52, 2.828, 3.148], [0.214, 1.167, 11.621], [3.883, 0.888, 2.453], [2.74, 8.367, 7.32], [5.66, 4.907, 11.925], [12.557, 5.305, 2.692], [8.343, 12.267, 12.879], [7.058, 1.732, 2.686]], "Te": [[13.482, 9.717, 0.781], [11.981, 7.477, 10.133], [0.741, 1.434, 13.934], [4.008, 0.717, 10.755], [10.745, 9.968, 13.232], [12.105, 11.896, 10.115], [6.105, 6.465, 9.197], [8.388, 1.763, 13.458], [10.321, 3.624, 13.089], [11.445, 10.34, 7.392], [0.567, 12.419, 5.07], [0.922, 11.771, 9.265], [5.615, 12.635, 8.925], [0.743, 7.96, 8.778]]}}, "run_times": ["melt and quench on a learned NEP in LAMMPS, and an anneal on PET-MAD-S 1.6, 6 runs (100 atoms): 781 to 1,518 s each on 4 vCPUs (AMD EPYC).", "r²SCAN+rVV10 relaxation in VASP, 6 runs (100 atoms): 491 to 2,198 s each on 16 vCPUs (AMD EPYC).", "r²SCAN response to a field in VASP, 2 runs (100 atoms): 1,800 to 2,002 s each on 16 vCPUs (AMD EPYC).", "a step, with no result: 369 s on 16 vCPUs (AMD EPYC).", "r²SCAN+rVV10 elastic constants in VASP, 4 runs (100 atoms): 1,135 to 1,874 s each on 16 vCPUs (AMD EPYC).", "HSE06 levels in VASP, 4 runs (100 atoms): 90 to 1,306 s each on 16 vCPUs (AMD EPYC, Intel Xeon).", "r²SCAN optical spectrum in VASP, 4 runs (100 atoms): 424 to 1,229 s each on 16 vCPUs (AMD EPYC).", "r²SCAN response to a field in VASP, with no result, 2 runs: 108 to 109 s each on 16 vCPUs (AMD EPYC).", "r²SCAN+rVV10 elastic constants in VASP, with no result: 268 s on 16 vCPUs (Intel Xeon)."]}